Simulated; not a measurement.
{"formula": "Ti5MoMn6", "space_group": "Immm", "property": "relaxed structure and formation energy", "method": {"name": "r²SCAN", "program": "dft", "known_error": "On magnetic metals in our tests, it missed measured formation enthalpies by 0.08 eV per atom and volumes by 2% on average. Its competing phases and elements may have used any of our builds. Put on one zero, their energies agreed within 0.13 meV per atom in nine of ten, but about one magnetic run in fifty ended in another state."}, "notes": ["A learned potential took the relaxation's first steps, and DFT finished it. No distortion of lower symmetry was looked for, except any that an order of spins or orbitals brings, so the crystal may be unstable against one.", "In our tests the cohesive energies of 22 transition metals missed by 0.4 eV per atom on average, and a compound carries its elements' errors in proportion.", "The states at the Fermi level are averaged over about 0.1 eV.", "A label such as Ti1 counts that element's sites, in the structure's order.", "The formation energy is relative to ω-Ti (lower in r²SCAN than its usual form), bcc Mo and antiferromagnetic δ-Mn (lower in r²SCAN than its usual form).", "Our list of phases has no other structure of this formula, so none was compared.", "r²SCAN can give a metal moments that are too large, or that the real one lacks, and can choose the wrong order."], "values": {"formation_energy_eV_per_atom": -0.091, "energy_above_hull_meV_per_atom": 39, "cohesive_energy_eV_per_atom": 4.13, "band_gap_eV": 0.0, "states_at_fermi_level_per_eV_per_atom": 0.73, "unenhanced_sommerfeld_coefficient_mJ_per_K2_per_mol_of_atoms": 1.72, "density_g_per_cm3": 6.89, "volume_Å3_per_atom": 13.35, "magnetic_order": "ferrimagnetic", "kind_of_order_is_decided_in_this_method": true, "net_moment_μB_per_formula_unit": 3.09, "dimensions_of_bonding": 3, "is_polar": false, "nearest_neighbours_Å": {"Mo–Mn": 2.55, "Ti–Mn": 2.57}, "neighbours": {"Ti1": "8 Mn (4 at 2.57 and 4 at 2.61 Å), 4 Ti at 2.98 Å and 2 Mo at 2.99 Å", "Ti2": "8 Mn (4 at 2.58, 2 at 2.59 and 2 at 2.60 Å), 4 Ti (2 at 2.97 and 2 at 2.99 Å) and 2 Mo at 3.01 Å", "Ti3": "8 Mn (6 at 2.60 and 2 at 2.61 Å) and 6 Ti (2 at 2.97, 2 at 2.98 and 2 at 2.99 Å)", "Mo": "8 Mn (4 at 2.55 and 4 at 2.57 Å) and 6 Ti (2 at 2.99 and 4 at 3.01 Å)", "Mn1": "2 Mo at 2.57 Å, 6 Ti (4 at 2.60 and 2 at 2.61 Å) and 6 Mn (1 at 2.92, 4 at 2.97 and 1 at 3.06 Å)", "Mn2": "1 Mo at 2.55 Å, 7 Ti at 2.57 to 2.61 Å and 6 Mn (1 at 2.95, 2 at 2.97 and 3 at 3.03 Å)"}, "lowest_mixture_of_other_formulas": [{"formula": "TiMn", "space_group": "Pm-3m", "share_of_atoms": 0.5, "formation_energy_eV_per_atom": -0.124, "structure_is_by_analogy": true}, {"formula": "TiMn2", "space_group": "P6_3/mmc", "share_of_atoms": 0.375, "formation_energy_eV_per_atom": -0.134, "structure_is_from": "the Materials Project"}, {"formula": "TiMo2", "space_group": "I4/mmm", "share_of_atoms": 0.125, "formation_energy_eV_per_atom": -0.147, "structure_is_from": "OQMD"}], "energy_above_that_mixture_meV_per_atom": 39}, "structure": {"cell": {"a": 4.229, "b": 5.98, "c": 12.669}, "sites": [["Ti", "2a", 0, 0, 0], ["Ti", "4i", 0, 0, 0.3304], ["Ti", "4j", 0.5, 0, 0.166], ["Mo", "2d", 0.5, 0, 0.5], ["Mn", "4h", 0, 0.2443, 0.5], ["Mn", "8l", 0, 0.253, 0.1642]], "relaxed_in": "r²SCAN", "before_relaxation": {"source": "a guess, made by putting other elements into another crystal's structure, and relaxing or resizing it with learned potentials", "space_group": "Immm", "cell": {"a": 4.225, "b": 5.986, "c": 12.688}, "sites": [["Ti", "2a", 0, 0, 0], ["Ti", "4i", 0, 0, 0.3299], ["Ti", "4j", 0.5, 0, 0.167], ["Mo", "2d", 0.5, 0, 0.5], ["Mn", "4h", 0, 0.2449, 0.5], ["Mn", "8l", 0, 0.2526, 0.1641]]}}, "notes_on_the_results": {"notes": ["The hull is built from a list of measured and predicted phases of these elements, in the same method. Most of those were relaxed by a learned potential and then loosely by DFT, which in a few left the potential's cell as it was. Where a further search of such a phase's structure and magnetic order ended lower and lowers the hull, that result counts.", "The relaxed crystal is itself among the listed phases, one built by analogy with a form of Ti₅MoRe₆."]}, "run_times": {"relaxation_and_ground_state": ["The learned potential PET-OMat, first guess at the structure, which DFT may not use (12 atoms): 10 s on 4 vCPUs (AMD EPYC).", "r²SCAN single point (12 atoms, 64 k-points, spin-polarised): 55 s on 4 vCPUs (AMD EPYC).", "r²SCAN single point (12 atoms, 243 k-points, spin-polarised, light settings): 25 s on 16 vCPUs (AMD EPYC).", "r²SCAN relaxation, 3 runs (spin-polarised): from 21 s (12 atoms, 243 k-points, 6 steps) to 55 s (24 atoms, 270 k-points, 5 steps) on 16 vCPUs (AMD EPYC), summing to 2.0 min.", "r²SCAN single point, 53 runs (12 atoms, 243 k-points, light settings): from 12 s to 65 s (spin-polarised) on 4 vCPUs (AMD EPYC), summing to 35 min.", "r²SCAN single point, 39 runs (spin-polarised): from 9 s to 38 s (both of those: 12 atoms, 243 k-points, light settings) on 16 vCPUs, summing to 14 min.", "r²SCAN single point with band energies (12 atoms, 540 k-points, bands at 233 k-points, spin-polarised): 32 s on 16 vCPUs (AMD EPYC).", "Together these used 6.9 vCPU-hours."]}}